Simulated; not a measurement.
{"formula": "TiMnRu2", "space_group": "P4/mmm", "property": "orbital make-up of the electronic states", "method": {"name": "r²SCAN, with Löwdin's projections of the states", "program": "our DFT code", "known_error": "In our tests on 61 crystals, our DFT code and VASP agreed within 0.05 eV on a centre and 1 point on a share nine times in ten, but another choice of orbitals often changes a share by 10 to 60% of itself, and typically moves a centre by 0.1 eV, or by 0.3 for an early metal's d and 0.7 for a metal's p."}, "notes": ["Our DFT code projects the states on free atoms' orbitals, made orthogonal by Löwdin's method, and our own script averages over energy, so counts and shares are approximate.", "A shell's centre is the mean energy of the middle 80% of its filled states, over all its element's atoms, and its marks are the means around their 10% and 90% points. Its count includes its share of the bonds, so a formally empty shell has one too.", "Energies are from the Fermi level, and states are counted down to −12 eV, or −17 for Ti 3d. A shell may have gaps between its marks, so its centre is a mean and needn't be a level. Weight in a distant band can pull a mark far out, and the centre too.", "Densities of states are of both spins, and are converged to about 5%, except beside narrow peaks and in dips. Those at the Fermi level are averaged over about 0.1 eV, so beside a steep edge they take in its tail.", "The rest of the states lies in shells that aren't named, such as most elements' outer s, or in no orbital, as between the atoms. Most metals' empty p shells aren't projected on, so their neighbours' counts and shares take in part of that weight.", "The remaining notes are on the crystal's structure and ground state.", "r²SCAN can give a metal moments that are too large, or that the real one lacks, and can choose the wrong order."], "values": {"filled_shells": {"Ti 3d": {"electrons_per_atom": 2.8, "centre_eV": -2.62, "lower_mark_eV": -4.5, "upper_mark_eV": -0.8}, "Mn 3d": {"electrons_per_atom": 5.5, "centre_eV": -2.85, "lower_mark_eV": -4.6, "upper_mark_eV": -0.9}, "Ru 4d": {"electrons_per_atom": 7.4, "centre_eV": -2.7, "lower_mark_eV": -4.5, "upper_mark_eV": -0.9}}, "states_at_the_fermi_level_per_eV_per_atom": 0.46, "mean_states_per_eV_per_atom_in_ranges_from_the_fermi_level": {"−1.5 to 0 eV": 0.96, "−0.3 to 0 eV": 0.47, "0 to 0.3 eV": 0.46, "0 to 1.5 eV": 0.65}, "shares_at_the_fermi_level_percent": {"Ru 4d": 47, "Ti 3d": 18, "Mn 3d": 16, "the rest": 20}, "states_at_the_fermi_level_per_eV_per_atom_of_its_element": {"Ti 3d": 0.33, "Mn 3d": 0.29, "Ru 4d": 0.44}}, "structure": {"cell": {"a": 4.259, "c": 3.064}, "sites": [["Ti", "1a", 0, 0, 0], ["Mn", "1c", 0.5, 0.5, 0], ["Ru", "2e", 0, 0.5, 0.5]], "relaxed_in": "r²SCAN", "starting_structure": "a calculated one from the Alexandria database"}, "ground_state": {"method": "r²SCAN", "program": "our DFT code", "energy_above_hull_meV_per_atom": 0, "magnetic_order": "ferromagnetic"}, "notes_on_the_results": {"notes": ["Within 1.5 eV of the Fermi level the density of states, per eV and atom and averaged over about 0.1 eV, is highest (1.65) at the upper end of that range. Within 1.5 eV of the Fermi level it is lowest (0.45) at −0.05 eV."]}, "run_times": {"this_property": ["Our DFT code, r²SCAN single point with density of states (4 atoms, 768 k-points, 5,376-point k-mesh for the density of states, spin-polarised): 59 s on 4 vCPUs (AMD EPYC)."]}}